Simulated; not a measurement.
{"formula": "C7H6O2", "space_group": "P2_1/c", "property": "relaxed structure and formation energy", "method": {"name": "r²SCAN+rVV10", "program": "dft", "known_error": "On molecular and organic crystals with hydrogen in our tests, none with a Hubbard U, it put 14 formation energies 0.1 eV per atom below their measured enthalpies, and made volumes 5% too small, on average. Its competing phases and elements may have used any of our builds. Put on one zero, their energies agreed within 0.13 meV per atom in nine of ten, but about one magnetic run in fifty ended in another state."}, "notes": ["The hull is built from a list of measured and predicted phases of these elements, in the same method. Most of those were relaxed by a learned potential and then loosely by DFT, which in a few left the potential's cell as it was.", "The formation energy leaves out zero-point energy, which matters with so much hydrogen.", "The cohesive energy is relative to free atoms, and not to free molecules.", "An organic compound can lie far above the hull and still keep, since its bonds change only over high barriers.", "The groups are judged by their atoms' distances, and leave out bonds to metals.", "A label such as C1 counts that element's sites, in the structure's order.", "The formation energy is relative to graphite, H₂ molecules and O₂ molecules.", "Our list of phases has no other structure of this formula, so none was compared.", "In a crystal of molecules, the gap in r²SCAN+rVV10 was typically 35 to 45% narrower than by G₀W₀ in our tests."], "values": {"formation_energy_eV_per_atom": -0.255, "energy_above_hull_meV_per_atom": 215, "cohesive_energy_eV_per_atom": 5.17, "band_gap_eV": 3.06, "gap_is_direct": false, "least_direct_gap_eV": 3.1, "density_g_per_cm3": 1.47, "volume_Å3_per_atom": 9.18, "magnetic_order": "none", "covalent_groups_of_non_metals_per_formula_unit": {"C7H6O2": 1}, "dimensions_of_bonding": 0, "is_polar": false, "nearest_neighbours_Å": {"H–O": 1.0, "C–H": 1.08, "C–O": 1.24, "C–C": 1.38}, "neighbours": {"C1, C2, C5 and C7": "1 H at 1.08 Å and 2 C at 1.38 to 1.40 Å (C–C–C 119 to 122°)", "C3": "1 H at 1.10 Å, 1 O at 1.24 Å and 1 C at 1.44 Å (O–C–C 124°)", "C4": "3 C (1 at 1.40, 1 at 1.42 and 1 at 1.44 Å)", "C6": "1 O at 1.34 Å and 2 C at 1.40 and 1.42 Å", "H1, H2, H3, H4 and H5": "1 C at 1.08 to 1.10 Å", "H6": "1 O at 1.00 Å, facing 1 O at 1.65 Å (O–H···O 152°)", "O1": "1 C at 1.24 Å", "O2": "1 H at 1.00 Å and 1 C at 1.34 Å"}, "lowest_mixture_of_other_formulas": [{"formula": "C", "share_of_atoms": 0.433}, {"formula": "H2O", "space_group": "R-3", "share_of_atoms": 0.4, "formation_energy_eV_per_atom": -1.067, "structure_is_from": "the Materials Project"}, {"formula": "CH4", "space_group": "I-43m", "share_of_atoms": 0.167, "formation_energy_eV_per_atom": -0.258, "structure_is_from": "the Materials Project"}], "energy_above_that_mixture_meV_per_atom": 215}, "structure": {"cell": {"a": 6.246, "b": 13.681, "c": 6.619, "beta": 103.24}, "sites": [["C", "4e", 0.0017, 0.2234, 0.1074], ["C", "4e", 0.0504, 0.125, 0.1207], ["C", "4e", 0.118, 0.1044, 0.6341], ["C", "4e", 0.1705, 0.2069, 0.6457], ["C", "4e", 0.2711, 0.0956, 0.1734], ["C", "4e", 0.3927, 0.2377, 0.6974], ["C", "4e", 0.4417, 0.1626, 0.2116], ["H", "4e", 0.0583, 0.5852, 0.9049], ["H", "4e", 0.0799, 0.571, 0.4061], ["H", "4e", 0.1673, 0.7487, 0.4321], ["H", "4e", 0.3106, 0.0184, 0.1851], ["H", "4e", 0.3886, 0.6385, 0.2469], ["H", "4e", 0.481, 0.1071, 0.7128], ["O", "4e", 0.2583, 0.0387, 0.6645], ["O", "4e", 0.4442, 0.672, 0.767]], "relaxed_in": "r²SCAN+rVV10", "before_relaxation": {"source": "a measured one from the Crystallography Open Database", "space_group": "P2_1/c", "cell": {"a": 6.394, "b": 13.894, "c": 6.917, "beta": 103.26}, "sites": [["C", "4e", 0.009, 0.2247, 0.1079], ["C", "4e", 0.0553, 0.1277, 0.1211], ["C", "4e", 0.1222, 0.1059, 0.632], ["C", "4e", 0.1738, 0.2076, 0.6451], ["C", "4e", 0.2677, 0.0986, 0.1715], ["C", "4e", 0.3892, 0.2384, 0.6956], ["C", "4e", 0.4344, 0.1636, 0.2087], ["H", "4e", 0.0271, 0.588, 0.8974], ["H", "4e", 0.0589, 0.581, 0.4067], ["H", "4e", 0.1377, 0.7465, 0.4258], ["H", "4e", 0.2993, 0.0308, 0.1837], ["H", "4e", 0.4189, 0.6419, 0.2568], ["H", "4e", 0.4655, 0.108, 0.7059], ["O", "4e", 0.2556, 0.0406, 0.6616], ["O", "4e", 0.4474, 0.6745, 0.769]]}}, "measured": ["Measured at 233 K: a = 6.394 Å, b = 13.894 Å, c = 6.917 Å and β = 103.26° (Kirchner et al., Acta Crystallographica C, 2011; COD 2018250). The relaxed volume is 8.0% smaller. In the measured cell, the relaxed fractional coordinates put every atom but H within 0.05 Å of its measured place, and every H within 0.20 Å. A measured place of H is often rough, above all where it was found with X-rays, which hardly see H and put it too near the atom that it is bonded to."], "notes_on_the_results": {"notes": ["DFT reaches this structure both by itself and after a learned potential has taken the relaxation's first steps. No distortion of lower symmetry was looked for, except any that an order of spins or orbitals brings, so the crystal may be unstable against one.", "Its volume ends 8% smaller than in the measured structure from which it began. The calculation leaves out thermal and zero-point expansion.", "The strongest bonds, judged by their lengths, form separate C₇H₆O₂ groups, and the shortest contact between those is H–H at 2.17 Å. Between atoms other than H it is C–O at 3.33 Å.", "No moments survive from a start with parallel spins.", "The band gap is indirect, from a point near k = (0.37, 0.08, 0.09) to a point near k = (0.01, 0, 0.42). The least direct gap lies at a point near k = (0.24, 0.08, 0.37). Here k is in the reciprocal axes of the conventional cell."]}, "run_times": {"relaxation_and_ground_state": ["The learned potential PET-MAD, first guess at the structure, which DFT may not use (60 atoms): 26 s on 4 vCPUs (AMD EPYC).", "r²SCAN+rVV10 single point, 2 runs (60 atoms, 18 k-points, spin-polarised): 7 to 11 s each on 16 vCPUs.", "r²SCAN+rVV10 relaxation, 5 runs (60 atoms): from 6 s (18 k-points, 2 steps) to 19 s (12 k-points, 10 steps) on 16 vCPUs, summing to 60 s.", "r²SCAN+rVV10 single point with band energies, 3 runs (60 atoms, 18 k-points): from 6 s (bands at 25 k-points) to 9 s (bands at 56 k-points) on 16 vCPUs (AMD EPYC), summing to 23 s.", "Together these used 29 vCPU-minutes."]}}